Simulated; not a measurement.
{"material": "amorphous Al₀.₉Mg₀.₁O₁.₄₅ on 4H-SiC", "family": "amorphous insulators on GaN and silicon carbide", "design": {"channel": "4H-SiC", "host": "Al", "guest": "Mg", "share": 0.1, "nitrogen": 0}, "what": "one periodic stack of amorphous Al₀.₉Mg₀.₁O₁.₄₅ and 4H-SiC(0001), with two interfaces", "formula": "Al44Mg5C120H24O83Si120", "method": "Quenched from the melt with the learned potential PET-MAD, and partly relaxed in r²SCAN with the channel's inner planes held. The barriers use this stack's line-up, HSE06 edges for the channel, and dielectric-dependent PBE0 edges for the vibrating glass. The channel is two mirrored halves, whose backs are capped with hydrogen and face each other across a gap.", "check_against_measurements": {"summary": "Barriers for holes were compared with 18 photoemission values from three groups, mostly of simple oxides on GaN. A change of insulator within one group's values was 0.63 eV off, against 1.03 eV for predicting no change, but among the metal oxides alone it was hardly better than predicting no change. Barriers for electrons failed the same check (1.6 eV off, no better than no change), and oxynitrides, the interface's own dipole and the other properties are unchecked.", "properties": {"barrier for holes": {"bar": "missed, with an error in a change of 0.63 eV, where 0.5 was allowed and predicting no change gives 1.03", "least_change_taken_as_resolved": "0.65 eV"}}, "failed": {"barrier for electrons": "an error in a change of 1.63 eV, against a bar of 0.50 and 1.60 for predicting no change"}}, "known_limit": "Against 12 measured cases on GaN and SiC, ten of this method's conduction edges were within about 0.8 eV, as often high as low. MgO's was about 3 eV too low, and that of an oxide of Al and Ti 1.5 eV too high. So a change in the barrier for electrons between insulators was no better than predicting none.", "caveats": ["By our own rule, a cell is partly crystallised if its cations' strongest Bragg peak is over half a perfect crystal's. Glassy ones have 0.15 to 0.4 of it, and some lie between.", "The hybrid's gaps of these glasses can miss those of real films by about 2 eV either way. Silica's is 9.9 eV against a measured 8.9 (Afanas'ev and Stesmans, 2000), and MgO's barriers on GaN are 2.3 eV for holes and 0.1 for electrons, against a measured 1.2 and 2.8 (Supardan and colleagues, 2019)."], "against_photoemission": "This very pair wasn't compared. In the check's Al₂O₃ on 4H-SiC, the insulator's conduction edge over the channel's valence edge is 0.82 eV below one group's measured value, and the barrier for holes is 0.71 eV above one group's measured value. This design may miss by another amount.", "quench_ps": 13.8, "partly_crystallised": false, "strongest_bragg_peak_of_the_cations": 0.237, "barriers_ev": {"electrons": 0.595, "holes": 3.354}, "r2scan_gap_at_one_k_point_ev": 2.399, "largest_force_left_ev_angstrom": 0.052, "structure_from_learned_potential": {"lattice_angstrom": [[9.228, 5.328, 0.0], [-9.228, 5.328, 0.0], [0.0, 0.0, 44.712]], "sites_fractional": [["Si", 0.9939, 0.4997, 0.6146], ["Si", 0.165, 0.8384, 0.6136], ["Si", 0.001, 0.0057, 0.613], ["Si", 0.1628, 0.3354, 0.613], ["Si", 0.3347, 0.6713, 0.6134], ["Si", 0.3333, 0.1744, 0.6142], ["Si", 0.4942, 0.5015, 0.6133], ["Si", 0.6636, 0.8347, 0.6138], ["Si", 0.5016, 0.0051, 0.6131], ["Si", 0.6689, 0.3419, 0.6126], ["Si", 0.8351, 0.6725, 0.6125], ["Si", 0.8332, 0.1692, 0.6122], ["C", 0.1651, 0.6694, 0.6009], ["C", 0.3335, 0.0053, 0.6002], ["C", 0.1668, 0.1709, 0.5989], ["C", 0.3295, 0.5024, 0.599], ["C", 0.4998, 0.8377, 0.5986], ["C", 0.4994, 0.3376, 0.5992], ["C", 0.6641, 0.6679, 0.5998], ["C", 0.8319, 0.0009, 0.5994], ["C", 0.6673, 0.1715, 0.5991], ["C", 0.8339, 0.506, 0.5983], ["C", 0.001, 0.839, 0.5987], ["C", 0.9985, 0.3357, 0.5989], ["Si", 0.1662, 0.6669, 0.5575], ["Si", 0.3333, 0.0009, 0.5572], ["Si", 0.1668, 0.1672, 0.5567], ["Si", 0.3324, 0.5002, 0.5567], ["Si", 0.5001, 0.8341, 0.5567], ["Si", 0.4997, 0.3342, 0.5568], ["Si", 0.6658, 0.6665, 0.557], ["Si", 0.8329, 0.9998, 0.5568], ["Si", 0.6668, 0.1675, 0.5567], ["Si", 0.8336, 0.5012, 0.5566], ["Si", 0.0003, 0.8343, 0.5566], ["Si", 0.9998, 0.3338, 0.5567], ["C", 0.1667, 0.5, 0.5426], ["C", 0.3333, 0.8333, 0.5426], ["C", 0.1667, 1.0, 0.5426], ["C", 0.3333, 0.3333, 0.5426], ["C", 0.5, 0.6667, 0.5426], ["C", 0.5, 0.1667, 0.5426], ["C", 0.6667, 0.5, 0.5426], ["C", 0.8333, 0.8333, 0.5426], ["C", 0.6667, 1.0, 0.5426], ["C", 0.8333, 0.3333, 0.5426], ["C", 0.0, 0.6667, 0.5426], ["C", 0.0, 0.1667, 0.5426], ["Si", 0.1667, 0.5, 0.5003], ["Si", 0.3333, 0.8333, 0.5003], ["Si", 0.1667, 1.0, 0.5003], ["Si", 0.3333, 0.3333, 0.5003], ["Si", 0.5, 0.6667, 0.5003], ["Si", 0.5, 0.1667, 0.5003], ["Si", 0.6667, 0.5, 0.5003], ["Si", 0.8333, 0.8333, 0.5003], ["Si", 0.6667, 1.0, 0.5003], ["Si", 0.8333, 0.3333, 0.5003], ["Si", 0.0, 0.6667, 0.5003], ["Si", 0.0, 0.1667, 0.5003], ["C", 0.1667, 0.6667, 0.4862], ["C", 0.3333, 0.0, 0.4862], ["C", 0.1667, 0.1667, 0.4862], ["C", 0.3333, 0.5, 0.4862], ["C", 0.5, 0.8333, 0.4862], ["C", 0.5, 0.3333, 0.4862], ["C", 0.6667, 0.6667, 0.4862], ["C", 0.8333, 0.0, 0.4862], ["C", 0.6667, 0.1667, 0.4862], ["C", 0.8333, 0.5, 0.4862], ["C", 0.0, 0.8333, 0.4862], ["C", 0.0, 0.3333, 0.4862], ["Si", 0.1667, 0.6667, 0.444], ["Si", 0.3333, 0.0, 0.444], ["Si", 0.1667, 0.1667, 0.444], ["Si", 0.3333, 0.5, 0.444], ["Si", 0.5, 0.8333, 0.444], ["Si", 0.5, 0.3333, 0.444], ["Si", 0.6667, 0.6667, 0.444], ["Si", 0.8333, 0.0, 0.444], ["Si", 0.6667, 0.1667, 0.444], ["Si", 0.8333, 0.5, 0.444], ["Si", 0.0, 0.8333, 0.444], ["Si", 0.0, 0.3333, 0.444], ["C", 1.0, 0.5, 0.43], ["C", 0.1667, 0.8333, 0.43], ["C", 0.0, 0.0, 0.43], ["C", 0.1667, 0.3333, 0.43], ["C", 0.3333, 0.6667, 0.43], ["C", 0.3333, 0.1667, 0.43], ["C", 0.5, 0.5, 0.43], ["C", 0.6667, 0.8333, 0.43], ["C", 0.5, 1.0, 0.43], ["C", 0.6667, 0.3333, 0.43], ["C", 0.8333, 0.6667, 0.43], ["C", 0.8333, 0.1667, 0.43], ["Si", 1.0, 0.5, 0.3877], ["Si", 0.1667, 0.8333, 0.3877], ["Si", 0.0, 0.0, 0.3877], ["Si", 0.1667, 0.3333, 0.3877], ["Si", 0.3333, 0.6667, 0.3877], ["Si", 0.3333, 0.1667, 0.3877], ["Si", 0.5, 0.5, 0.3877], ["Si", 0.6667, 0.8333, 0.3877], ["Si", 0.5, 1.0, 0.3877], ["Si", 0.6667, 0.3333, 0.3877], ["Si", 0.8333, 0.6667, 0.3877], ["Si", 0.8333, 0.1667, 0.3877], ["C", 0.1667, 0.6667, 0.3736], ["C", 0.3333, 0.0, 0.3736], ["C", 0.1667, 0.1667, 0.3736], ["C", 0.3333, 0.5, 0.3736], ["C", 0.5, 0.8333, 0.3736], ["C", 0.5, 0.3333, 0.3736], ["C", 0.6667, 0.6667, 0.3736], ["C", 0.8333, 0.0, 0.3736], ["C", 0.6667, 0.1667, 0.3736], ["C", 0.8333, 0.5, 0.3736], ["C", 0.0, 0.8333, 0.3736], ["C", 0.0, 0.3333, 0.3736], ["H", 0.1667, 0.6667, 0.3496], ["H", 0.3333, 0.0, 0.3496], ["H", 0.1667, 0.1667, 0.3496], ["H", 0.3333, 0.5, 0.3496], ["H", 0.5, 0.8333, 0.3496], ["H", 0.5, 0.3333, 0.3496], ["H", 0.6667, 0.6667, 0.3496], ["H", 0.8333, 0.0, 0.3496], ["H", 0.6667, 0.1667, 0.3496], ["H", 0.8333, 0.5, 0.3496], ["H", 0.0, 0.8333, 0.3496], ["H", 0.0, 0.3333, 0.3496], ["Si", 0.0035, 0.508, 0.9984], ["Si", 0.1687, 0.8369, 0.002], ["Si", 0.9993, 0.0008, 0.0004], ["Si", 0.1706, 0.331, 0.9975], ["Si", 0.3347, 0.6707, 0.999], ["Si", 0.3379, 0.1703, 0.0028], ["Si", 0.4996, 0.4989, 1.0], ["Si", 0.6699, 0.8348, 0.0009], ["Si", 0.5, 0.0041, 0.001], ["Si", 0.67, 0.3388, 0.0004], ["Si", 0.831, 0.6692, 0.9996], ["Si", 0.8283, 0.1634, 0.9997], ["C", 0.1683, 0.6691, 0.0143], ["C", 0.3348, 0.0022, 0.0153], ["C", 0.1673, 0.1672, 0.0141], ["C", 0.3325, 0.5007, 0.0124], ["C", 0.5022, 0.8364, 0.0136], ["C", 0.5028, 0.3365, 0.0154], ["C", 0.6647, 0.6665, 0.0142], ["C", 0.8342, 0.0018, 0.015], ["C", 0.667, 0.1696, 0.0142], ["C", 0.8373, 0.5054, 0.0138], ["C", 0.9992, 0.8341, 0.0138], ["C", 0.001, 0.3344, 0.0105], ["Si", 0.1666, 0.6666, 0.0564], ["Si", 0.3338, 0.0003, 0.0572], ["Si", 0.1664, 0.1671, 0.0564], ["Si", 0.3329, 0.4998, 0.0556], ["Si", 0.5004, 0.8337, 0.0562], ["Si", 0.5008, 0.3342, 0.0569], ["Si", 0.6661, 0.6663, 0.0564], ["Si", 0.8335, 0.0004, 0.0567], ["Si", 0.6668, 0.1671, 0.0564], ["Si", 0.8344, 0.5014, 0.0561], ["Si", 0.9994, 0.8331, 0.0563], ["Si", 0.0004, 0.3337, 0.0551], ["C", 0.1667, 0.5, 0.0703], ["C", 0.3333, 0.8333, 0.0703], ["C", 0.1667, 1.0, 0.0703], ["C", 0.3333, 0.3333, 0.0703], ["C", 0.5, 0.6667, 0.0703], ["C", 0.5, 0.1667, 0.0703], ["C", 0.6667, 0.5, 0.0703], ["C", 0.8333, 0.8333, 0.0703], ["C", 0.6667, 1.0, 0.0703], ["C", 0.8333, 0.3333, 0.0703], ["C", 0.0, 0.6667, 0.0703], ["C", 0.0, 0.1667, 0.0703], ["Si", 0.1667, 0.5, 0.1126], ["Si", 0.3333, 0.8333, 0.1126], ["Si", 0.1667, 1.0, 0.1126], ["Si", 0.3333, 0.3333, 0.1126], ["Si", 0.5, 0.6667, 0.1126], ["Si", 0.5, 0.1667, 0.1126], ["Si", 0.6667, 0.5, 0.1126], ["Si", 0.8333, 0.8333, 0.1126], ["Si", 0.6667, 1.0, 0.1126], ["Si", 0.8333, 0.3333, 0.1126], ["Si", 0.0, 0.6667, 0.1126], ["Si", 0.0, 0.1667, 0.1126], ["C", 0.1667, 0.6667, 0.1267], ["C", 0.3333, 0.0, 0.1267], ["C", 0.1667, 0.1667, 0.1267], ["C", 0.3333, 0.5, 0.1267], ["C", 0.5, 0.8333, 0.1267], ["C", 0.5, 0.3333, 0.1267], ["C", 0.6667, 0.6667, 0.1267], ["C", 0.8333, 0.0, 0.1267], ["C", 0.6667, 0.1667, 0.1267], ["C", 0.8333, 0.5, 0.1267], ["C", 0.0, 0.8333, 0.1267], ["C", 0.0, 0.3333, 0.1267], ["Si", 0.1667, 0.6667, 0.169], ["Si", 0.3333, 0.0, 0.169], ["Si", 0.1667, 0.1667, 0.169], ["Si", 0.3333, 0.5, 0.169], ["Si", 0.5, 0.8333, 0.169], ["Si", 0.5, 0.3333, 0.169], ["Si", 0.6667, 0.6667, 0.169], ["Si", 0.8333, 0.0, 0.169], ["Si", 0.6667, 0.1667, 0.169], ["Si", 0.8333, 0.5, 0.169], ["Si", 0.0, 0.8333, 0.169], ["Si", 0.0, 0.3333, 0.169], ["C", 1.0, 0.5, 0.1829], ["C", 0.1667, 0.8333, 0.1829], ["C", 0.0, 0.0, 0.1829], ["C", 0.1667, 0.3333, 0.1829], ["C", 0.3333, 0.6667, 0.1829], ["C", 0.3333, 0.1667, 0.1829], ["C", 0.5, 0.5, 0.1829], ["C", 0.6667, 0.8333, 0.1829], ["C", 0.5, 1.0, 0.1829], ["C", 0.6667, 0.3333, 0.1829], ["C", 0.8333, 0.6667, 0.1829], ["C", 0.8333, 0.1667, 0.1829], ["Si", 1.0, 0.5, 0.2253], ["Si", 0.1667, 0.8333, 0.2253], ["Si", 0.0, 0.0, 0.2253], ["Si", 0.1667, 0.3333, 0.2253], ["Si", 0.3333, 0.6667, 0.2253], ["Si", 0.3333, 0.1667, 0.2253], ["Si", 0.5, 0.5, 0.2253], ["Si", 0.6667, 0.8333, 0.2253], ["Si", 0.5, 1.0, 0.2253], ["Si", 0.6667, 0.3333, 0.2253], ["Si", 0.8333, 0.6667, 0.2253], ["Si", 0.8333, 0.1667, 0.2253], ["C", 0.1667, 0.6667, 0.2394], ["C", 0.3333, 0.0, 0.2394], ["C", 0.1667, 0.1667, 0.2394], ["C", 0.3333, 0.5, 0.2394], ["C", 0.5, 0.8333, 0.2394], ["C", 0.5, 0.3333, 0.2394], ["C", 0.6667, 0.6667, 0.2394], ["C", 0.8333, 0.0, 0.2394], ["C", 0.6667, 0.1667, 0.2394], ["C", 0.8333, 0.5, 0.2394], ["C", 0.0, 0.8333, 0.2394], ["C", 0.0, 0.3333, 0.2394], ["H", 0.1667, 0.6667, 0.2633], ["H", 0.3333, 0.0, 0.2633], ["H", 0.1667, 0.1667, 0.2633], ["H", 0.3333, 0.5, 0.2633], ["H", 0.5, 0.8333, 0.2633], ["H", 0.5, 0.3333, 0.2633], ["H", 0.6667, 0.6667, 0.2633], ["H", 0.8333, 0.0, 0.2633], ["H", 0.6667, 0.1667, 0.2633], ["H", 0.8333, 0.5, 0.2633], ["H", 0.0, 0.8333, 0.2633], ["H", 0.0, 0.3333, 0.2633], ["Al", 0.2441, 0.5123, 0.8906], ["O", 0.9608, 0.3321, 0.6974], ["Al", 0.6674, 0.4868, 0.9421], ["O", 0.6829, 0.8484, 0.9639], ["Al", 0.5377, 0.0266, 0.79], ["O", 0.1812, 0.3089, 0.9605], ["O", 0.2579, 0.1103, 0.9162], ["O", 0.6731, 0.1922, 0.691], ["O", 0.8185, 0.7468, 0.7845], ["O", 0.2139, 0.7228, 0.7059], ["O", 0.1456, 0.2108, 0.6985], ["Al", 0.9079, 0.5506, 0.8334], ["O", 0.8033, 0.5031, 0.6974], ["Al", 0.9725, 0.3438, 0.7362], ["O", 0.0226, 0.9867, 0.8641], ["O", 0.9692, 0.4789, 0.65], ["O", 0.647, 0.5059, 0.748], ["Al", 0.7143, 0.8452, 0.7873], ["Al", 0.6434, 0.9802, 0.9475], ["O", 0.5267, 0.0095, 0.8558], ["O", 0.1893, 0.8513, 0.9652], ["Al", 0.3949, 0.6127, 0.7768], ["O", 0.9124, 0.7002, 0.8587], ["O", 0.8254, 0.5229, 0.9175], ["Al", 0.8599, 0.8505, 0.9391], ["O", 0.8421, 0.0029, 0.807], ["Al", 0.6598, 0.5603, 0.7858], ["O", 0.8739, 0.9976, 0.9136], ["O", 0.8715, 0.4343, 0.8639], ["O", 0.0892, 0.9728, 0.8029], ["O", 0.1385, 0.4845, 0.7465], ["O", 0.1549, 0.3216, 0.6502], ["O", 0.4543, 0.2456, 0.8574], ["O", 0.3015, 0.3899, 0.9043], ["O", 0.7134, 0.7013, 0.9106], ["O", 0.8322, 0.3759, 0.7533], ["O", 0.4314, 0.3259, 0.7017], ["O", 0.9608, 0.6757, 0.7447], ["O", 0.3963, 0.0519, 0.8065], ["Al", 0.5449, 0.8878, 0.7347], ["O", 0.2253, 0.9393, 0.8602], ["O", 0.5673, 0.6606, 0.795], ["O", 0.3396, 0.1965, 0.6509], ["Mg", 0.9818, 0.1761, 0.9384], ["Al", 0.8698, 0.9973, 0.8743], ["O", 0.6918, 0.8594, 0.8601], ["O", 0.2804, 0.1673, 0.7591], ["O", 0.581, 0.8976, 0.9135], ["O", 0.003, 0.0218, 0.7472], ["Al", 0.2154, 0.7203, 0.9414], ["O", 0.5284, 0.8682, 0.6958], ["O", 0.8478, 0.1393, 0.8589], ["O", 0.401, 0.7214, 0.7478], ["Al", 0.848, 0.9286, 0.7218], ["O", 0.9264, 0.2122, 0.7657], ["O", 0.9861, 0.9951, 0.964], ["O", 0.6803, 0.357, 0.9647], ["O", 0.8348, 0.1639, 0.6494], ["Al", 0.5614, 0.3979, 0.8337], ["O", 0.1716, 0.9603, 0.7054], ["Mg", 0.5164, 0.2267, 0.6765], ["Al", 0.4393, 0.3699, 0.8846], ["O", 0.9744, 0.4236, 0.8112], ["Al", 0.1717, 0.1071, 0.7251], ["Al", 0.8428, 0.2929, 0.7871], ["Al", 0.4938, 0.4898, 0.7215], ["Al", 0.136, 0.9702, 0.8929], ["O", 0.9011, 0.8195, 0.6995], ["O", 0.5179, 0.3663, 0.9181], ["O", 0.5284, 0.5111, 0.8578], ["Al", 0.6716, 0.0341, 0.6758], ["Mg", 0.3348, 0.836, 0.6715], ["O", 0.4972, 0.4783, 0.9632], ["Al", 0.9906, 0.1988, 0.6768], ["Al", 0.3189, 0.323, 0.7799], ["O", 0.3562, 0.5337, 0.6986], ["O", 0.9968, 0.8285, 0.915], ["O", 0.4761, 0.3789, 0.8], ["Mg", 0.4899, 0.6667, 0.8369], ["O", 0.6497, 0.8274, 0.6504], ["O", 0.5057, 0.0074, 0.6501], ["O", 0.6756, 0.352, 0.6488], ["Al", 0.9581, 0.4715, 0.9245], ["Al", 0.4997, 0.6735, 0.6718], ["O", 0.7323, 0.4905, 0.8154], ["O", 0.414, 0.6737, 0.8797], ["Al", 0.3444, 0.3148, 0.9402], ["Al", 0.6912, 0.0235, 0.8348], ["Al", 0.776, 0.6457, 0.6838], ["O", 0.5684, 0.8886, 0.8062], ["O", 0.1857, 0.8704, 0.7624], ["Al", 0.8062, 0.5075, 0.7363], ["O", 0.1531, 0.2732, 0.7999], ["O", 0.3534, 0.6838, 0.65], ["Al", 0.1313, 0.7974, 0.7266], ["O", 0.4998, 0.0093, 0.9633], ["O", 0.1271, 0.4125, 0.8595], ["Al", 0.0497, 0.8631, 0.8382], ["O", 0.9458, 0.3105, 0.9115], ["O", 0.3012, 0.8807, 0.9174], ["O", 0.8051, 0.1382, 0.9629], ["O", 0.5288, 0.022, 0.7525], ["Al", 0.8602, 0.6744, 0.8957], ["O", 0.8088, 0.6742, 0.9629], ["O", 0.3301, 0.6826, 0.9629], ["O", 0.6945, 0.1668, 0.8081], ["Al", 0.3094, 0.3345, 0.6734], ["Al", 0.6036, 0.7663, 0.8943], ["Al", 0.9951, 0.1055, 0.7838], ["O", 0.1643, 0.8504, 0.651], ["Al", 0.9987, 0.7783, 0.7793], ["Al", 0.0479, 0.8983, 0.6716], ["O", 0.4691, 0.5007, 0.6501], ["Al", 0.1359, 0.42, 0.8189], ["O", 0.0343, 0.7138, 0.8132], ["O", 0.0097, 0.0132, 0.65], ["Mg", 0.4228, 0.871, 0.8875], ["Al", 0.8244, 0.3616, 0.6751], ["Al", 0.9351, 0.3194, 0.8717], ["O", 0.1484, 0.5867, 0.9113], ["Al", 0.2544, 0.0245, 0.7831], ["O", 0.8332, 0.0433, 0.6962], ["O", 0.3824, 0.4667, 0.755], ["O", 0.3049, 0.5688, 0.8112], ["O", 0.7013, 0.877, 0.7479], ["Al", 0.403, 0.065, 0.8465], ["O", 0.3495, 0.1716, 0.966], ["O", 0.6193, 0.6383, 0.6977], ["O", 0.8544, 0.6955, 0.6488], ["Al", 0.2623, 0.5995, 0.7209], ["O", 0.0223, 0.5377, 0.9616], ["Al", 0.32, 0.0173, 0.9431]]}, "structure_after_r2scan": {"lattice_angstrom": [[9.228, 5.328, 0.0], [-9.228, 5.328, 0.0], [0.0, 0.0, 44.712]], "sites_fractional": [["Si", 0.9926, 0.4943, 0.6146], ["Si", 0.1647, 0.8333, 0.6131], ["Si", 0.0007, 0.0014, 0.6129], ["Si", 0.1622, 0.3308, 0.613], ["Si", 0.3341, 0.6661, 0.6132], ["Si", 0.3326, 0.17, 0.6138], ["Si", 0.4939, 0.4973, 0.6131], ["Si", 0.6631, 0.8314, 0.6135], ["Si", 0.4998, 0.9997, 0.613], ["Si", 0.6674, 0.3364, 0.6125], ["Si", 0.835, 0.6684, 0.6125], ["Si", 0.8327, 0.1648, 0.6121], ["C", 0.1642, 0.6645, 0.6008], ["C", 0.3326, 0.0012, 0.6], ["C", 0.166, 0.1669, 0.5988], ["C", 0.3291, 0.4981, 0.5989], ["C", 0.499, 0.8334, 0.5984], ["C", 0.499, 0.3339, 0.599], ["C", 0.6644, 0.6648, 0.6], ["C", 0.8317, 0.9973, 0.5993], ["C", 0.6664, 0.167, 0.5991], ["C", 0.8328, 0.502, 0.5985], ["C", 0.0003, 0.8349, 0.5987], ["C", 0.9981, 0.3318, 0.5989], ["Si", 0.166, 0.6659, 0.5575], ["Si", 0.3333, 0.0004, 0.5571], ["Si", 0.1667, 0.1667, 0.5567], ["Si", 0.3322, 0.4994, 0.5567], ["Si", 0.4999, 0.8334, 0.5566], ["Si", 0.4998, 0.3336, 0.5568], ["Si", 0.666, 0.6659, 0.5571], ["Si", 0.8329, 0.9992, 0.5568], ["Si", 0.6666, 0.1665, 0.5568], ["Si", 0.8333, 0.5004, 0.5567], ["Si", 0.0003, 0.8337, 0.5566], ["Si", 0.9998, 0.3332, 0.5568], ["C", 0.1667, 0.5, 0.5426], ["C", 0.3333, 0.8333, 0.5426], ["C", 0.1667, 1.0, 0.5426], ["C", 0.3333, 0.3333, 0.5426], ["C", 0.5, 0.6667, 0.5426], ["C", 0.5, 0.1667, 0.5426], ["C", 0.6667, 0.5, 0.5426], ["C", 0.8333, 0.8333, 0.5426], ["C", 0.6667, 1.0, 0.5426], ["C", 0.8333, 0.3333, 0.5426], ["C", 0.0, 0.6667, 0.5426], ["C", 0.0, 0.1667, 0.5426], ["Si", 0.1667, 0.5, 0.5003], ["Si", 0.3333, 0.8333, 0.5003], ["Si", 0.1667, 1.0, 0.5003], ["Si", 0.3333, 0.3333, 0.5003], ["Si", 0.5, 0.6667, 0.5003], ["Si", 0.5, 0.1667, 0.5003], ["Si", 0.6667, 0.5, 0.5003], ["Si", 0.8333, 0.8333, 0.5003], ["Si", 0.6667, 1.0, 0.5003], ["Si", 0.8333, 0.3333, 0.5003], ["Si", 0.0, 0.6667, 0.5003], ["Si", 0.0, 0.1667, 0.5003], ["C", 0.1667, 0.6667, 0.4862], ["C", 0.3333, 0.0, 0.4862], ["C", 0.1667, 0.1667, 0.4862], ["C", 0.3333, 0.5, 0.4862], ["C", 0.5, 0.8333, 0.4862], ["C", 0.5, 0.3333, 0.4862], ["C", 0.6667, 0.6667, 0.4862], ["C", 0.8333, 0.0, 0.4862], ["C", 0.6667, 0.1667, 0.4862], ["C", 0.8333, 0.5, 0.4862], ["C", 0.0, 0.8333, 0.4862], ["C", 0.0, 0.3333, 0.4862], ["Si", 0.1667, 0.6667, 0.444], ["Si", 0.3333, 0.0, 0.444], ["Si", 0.1667, 0.1667, 0.444], ["Si", 0.3333, 0.5, 0.444], ["Si", 0.5, 0.8333, 0.444], ["Si", 0.5, 0.3333, 0.444], ["Si", 0.6667, 0.6667, 0.444], ["Si", 0.8333, 0.0, 0.444], ["Si", 0.6667, 0.1667, 0.444], ["Si", 0.8333, 0.5, 0.444], ["Si", 0.0, 0.8333, 0.444], ["Si", 0.0, 0.3333, 0.444], ["C", 1.0, 0.5, 0.43], ["C", 0.1667, 0.8333, 0.43], ["C", 0.0, 0.0, 0.43], ["C", 0.1667, 0.3333, 0.43], ["C", 0.3333, 0.6667, 0.43], ["C", 0.3333, 0.1667, 0.43], ["C", 0.5, 0.5, 0.43], ["C", 0.6667, 0.8333, 0.43], ["C", 0.5, 1.0, 0.43], ["C", 0.6667, 0.3333, 0.43], ["C", 0.8333, 0.6667, 0.43], ["C", 0.8333, 0.1667, 0.43], ["Si", 1.0, 0.5, 0.3877], ["Si", 0.1667, 0.8333, 0.3877], ["Si", 0.0, 0.0, 0.3877], ["Si", 0.1667, 0.3333, 0.3877], ["Si", 0.3333, 0.6667, 0.3877], ["Si", 0.3333, 0.1667, 0.3877], ["Si", 0.5, 0.5, 0.3877], ["Si", 0.6667, 0.8333, 0.3877], ["Si", 0.5, 1.0, 0.3877], ["Si", 0.6667, 0.3333, 0.3877], ["Si", 0.8333, 0.6667, 0.3877], ["Si", 0.8333, 0.1667, 0.3877], ["C", 0.1667, 0.6667, 0.3736], ["C", 0.3333, 0.0, 0.3736], ["C", 0.1667, 0.1667, 0.3736], ["C", 0.3333, 0.5, 0.3736], ["C", 0.5, 0.8333, 0.3736], ["C", 0.5, 0.3333, 0.3736], ["C", 0.6667, 0.6667, 0.3736], ["C", 0.8333, 0.0, 0.3736], ["C", 0.6667, 0.1667, 0.3736], ["C", 0.8333, 0.5, 0.3736], ["C", 0.0, 0.8333, 0.3736], ["C", 0.0, 0.3333, 0.3736], ["H", 0.1667, 0.6667, 0.3496], ["H", 0.3333, 0.0, 0.3496], ["H", 0.1667, 0.1667, 0.3496], ["H", 0.3333, 0.5, 0.3496], ["H", 0.5, 0.8333, 0.3496], ["H", 0.5, 0.3333, 0.3496], ["H", 0.6667, 0.6667, 0.3496], ["H", 0.8333, 0.0, 0.3496], ["H", 0.6667, 0.1667, 0.3496], ["H", 0.8333, 0.5, 0.3496], ["H", 0.0, 0.8333, 0.3496], ["H", 0.0, 0.3333, 0.3496], ["Si", 0.0036, 0.5053, 0.9979], ["Si", 0.1685, 0.8344, 0.0016], ["Si", 0.9993, 0.998, 0.0001], ["Si", 0.171, 0.3293, 0.9975], ["Si", 0.3347, 0.6681, 0.9988], ["Si", 0.3368, 0.1672, 0.002], ["Si", 0.5003, 0.4974, 0.0], ["Si", 0.6697, 0.8323, 0.0006], ["Si", 0.4997, 0.0017, 0.0004], ["Si", 0.6697, 0.336, 0.0002], ["Si", 0.8312, 0.6664, 0.9996], ["Si", 0.8277, 0.1605, 0.9991], ["C", 0.168, 0.6668, 0.0141], ["C", 0.3347, 0.0003, 0.0149], ["C", 0.1672, 0.1648, 0.0139], ["C", 0.3332, 0.4992, 0.0125], ["C", 0.502, 0.8345, 0.0133], ["C", 0.5019, 0.3337, 0.015], ["C", 0.6654, 0.6648, 0.0141], ["C", 0.8345, 0.9999, 0.0148], ["C", 0.6667, 0.1672, 0.0138], ["C", 0.8374, 0.5028, 0.0135], ["C", 0.9995, 0.8318, 0.0137], ["C", 0.0007, 0.3323, 0.01], ["Si", 0.1664, 0.6662, 0.0562], ["Si", 0.3339, 0.0001, 0.0569], ["Si", 0.1664, 0.1665, 0.0562], ["Si", 0.333, 0.4996, 0.0556], ["Si", 0.5004, 0.8335, 0.056], ["Si", 0.5005, 0.3335, 0.0566], ["Si", 0.6661, 0.666, 0.0563], ["Si", 0.8335, 0.0001, 0.0565], ["Si", 0.6666, 0.1666, 0.0562], ["Si", 0.8346, 0.501, 0.0559], ["Si", 0.9994, 0.8326, 0.0562], ["Si", 0.0002, 0.3331, 0.055], ["C", 0.1667, 0.5, 0.0703], ["C", 0.3333, 0.8333, 0.0703], ["C", 0.1667, 1.0, 0.0703], ["C", 0.3333, 0.3333, 0.0703], ["C", 0.5, 0.6667, 0.0703], ["C", 0.5, 0.1667, 0.0703], ["C", 0.6667, 0.5, 0.0703], ["C", 0.8333, 0.8333, 0.0703], ["C", 0.6667, 1.0, 0.0703], ["C", 0.8333, 0.3333, 0.0703], ["C", 0.0, 0.6667, 0.0703], ["C", 0.0, 0.1667, 0.0703], ["Si", 0.1667, 0.5, 0.1126], ["Si", 0.3333, 0.8333, 0.1126], ["Si", 0.1667, 1.0, 0.1126], ["Si", 0.3333, 0.3333, 0.1126], ["Si", 0.5, 0.6667, 0.1126], ["Si", 0.5, 0.1667, 0.1126], ["Si", 0.6667, 0.5, 0.1126], ["Si", 0.8333, 0.8333, 0.1126], ["Si", 0.6667, 1.0, 0.1126], ["Si", 0.8333, 0.3333, 0.1126], ["Si", 0.0, 0.6667, 0.1126], ["Si", 0.0, 0.1667, 0.1126], ["C", 0.1667, 0.6667, 0.1267], ["C", 0.3333, 0.0, 0.1267], ["C", 0.1667, 0.1667, 0.1267], ["C", 0.3333, 0.5, 0.1267], ["C", 0.5, 0.8333, 0.1267], ["C", 0.5, 0.3333, 0.1267], ["C", 0.6667, 0.6667, 0.1267], ["C", 0.8333, 0.0, 0.1267], ["C", 0.6667, 0.1667, 0.1267], ["C", 0.8333, 0.5, 0.1267], ["C", 0.0, 0.8333, 0.1267], ["C", 0.0, 0.3333, 0.1267], ["Si", 0.1667, 0.6667, 0.169], ["Si", 0.3333, 0.0, 0.169], ["Si", 0.1667, 0.1667, 0.169], ["Si", 0.3333, 0.5, 0.169], ["Si", 0.5, 0.8333, 0.169], ["Si", 0.5, 0.3333, 0.169], ["Si", 0.6667, 0.6667, 0.169], ["Si", 0.8333, 0.0, 0.169], ["Si", 0.6667, 0.1667, 0.169], ["Si", 0.8333, 0.5, 0.169], ["Si", 0.0, 0.8333, 0.169], ["Si", 0.0, 0.3333, 0.169], ["C", 1.0, 0.5, 0.1829], ["C", 0.1667, 0.8333, 0.1829], ["C", 0.0, 0.0, 0.1829], ["C", 0.1667, 0.3333, 0.1829], ["C", 0.3333, 0.6667, 0.1829], ["C", 0.3333, 0.1667, 0.1829], ["C", 0.5, 0.5, 0.1829], ["C", 0.6667, 0.8333, 0.1829], ["C", 0.5, 1.0, 0.1829], ["C", 0.6667, 0.3333, 0.1829], ["C", 0.8333, 0.6667, 0.1829], ["C", 0.8333, 0.1667, 0.1829], ["Si", 1.0, 0.5, 0.2253], ["Si", 0.1667, 0.8333, 0.2253], ["Si", 0.0, 0.0, 0.2253], ["Si", 0.1667, 0.3333, 0.2253], ["Si", 0.3333, 0.6667, 0.2253], ["Si", 0.3333, 0.1667, 0.2253], ["Si", 0.5, 0.5, 0.2253], ["Si", 0.6667, 0.8333, 0.2253], ["Si", 0.5, 1.0, 0.2253], ["Si", 0.6667, 0.3333, 0.2253], ["Si", 0.8333, 0.6667, 0.2253], ["Si", 0.8333, 0.1667, 0.2253], ["C", 0.1667, 0.6667, 0.2394], ["C", 0.3333, 0.0, 0.2394], ["C", 0.1667, 0.1667, 0.2394], ["C", 0.3333, 0.5, 0.2394], ["C", 0.5, 0.8333, 0.2394], ["C", 0.5, 0.3333, 0.2394], ["C", 0.6667, 0.6667, 0.2394], ["C", 0.8333, 0.0, 0.2394], ["C", 0.6667, 0.1667, 0.2394], ["C", 0.8333, 0.5, 0.2394], ["C", 0.0, 0.8333, 0.2394], ["C", 0.0, 0.3333, 0.2394], ["H", 0.1667, 0.6667, 0.2633], ["H", 0.3333, 0.0, 0.2633], ["H", 0.1667, 0.1667, 0.2633], ["H", 0.3333, 0.5, 0.2633], ["H", 0.5, 0.8333, 0.2633], ["H", 0.5, 0.3333, 0.2633], ["H", 0.6667, 0.6667, 0.2633], ["H", 0.8333, 0.0, 0.2633], ["H", 0.6667, 0.1667, 0.2633], ["H", 0.8333, 0.5, 0.2633], ["H", 0.0, 0.8333, 0.2633], ["H", 0.0, 0.3333, 0.2633], ["Al", 0.2437, 0.4958, 0.8908], ["O", 0.9577, 0.3173, 0.6973], ["Al", 0.6705, 0.4823, 0.9417], ["O", 0.6813, 0.8423, 0.9637], ["Al", 0.5377, 0.0062, 0.79], ["O", 0.1842, 0.3079, 0.9607], ["O", 0.2673, 0.0958, 0.9131], ["O", 0.6702, 0.1762, 0.6905], ["O", 0.8179, 0.7249, 0.7847], ["O", 0.2125, 0.7068, 0.7058], ["O", 0.1453, 0.1991, 0.6984], ["Al", 0.9056, 0.5313, 0.8338], ["O", 0.7999, 0.4879, 0.6971], ["Al", 0.9694, 0.3263, 0.7361], ["O", 0.0259, 0.9675, 0.8637], ["O", 0.9653, 0.4688, 0.6498], ["O", 0.6452, 0.4889, 0.7479], ["Al", 0.7144, 0.8246, 0.7873], ["Al", 0.6423, 0.9724, 0.947], ["O", 0.5249, 0.9857, 0.8555], ["O", 0.1887, 0.8462, 0.9648], ["Al", 0.3945, 0.5952, 0.777], ["O", 0.908, 0.682, 0.8581], ["O", 0.8254, 0.5108, 0.9171], ["Al", 0.8645, 0.8412, 0.9388], ["O", 0.8431, 0.9821, 0.8067], ["Al", 0.6578, 0.5389, 0.7862], ["O", 0.8747, 0.9837, 0.9131], ["O", 0.8786, 0.4209, 0.8648], ["O", 0.0895, 0.9496, 0.8024], ["O", 0.1357, 0.4661, 0.7464], ["O", 0.1544, 0.3141, 0.6502], ["O", 0.452, 0.2197, 0.8574], ["O", 0.2982, 0.3727, 0.9048], ["O", 0.713, 0.6876, 0.9106], ["O", 0.8303, 0.3596, 0.7536], ["O", 0.4313, 0.3143, 0.7013], ["O", 0.9594, 0.6572, 0.7442], ["O", 0.3958, 0.0314, 0.8061], ["Al", 0.5439, 0.8695, 0.7347], ["O", 0.2241, 0.9123, 0.8591], ["O", 0.5665, 0.6403, 0.795], ["O", 0.3392, 0.1903, 0.6505], ["Mg", 0.9832, 0.1625, 0.9384], ["Al", 0.8743, 0.9809, 0.8738], ["O", 0.694, 0.843, 0.8603], ["O", 0.2798, 0.1483, 0.7584], ["O", 0.58, 0.8871, 0.9131], ["O", 0.0026, 0.0079, 0.7467], ["Al", 0.2081, 0.7067, 0.9417], ["O", 0.5255, 0.8505, 0.6957], ["O", 0.8502, 0.1216, 0.8584], ["O", 0.3998, 0.7034, 0.7479], ["Al", 0.8469, 0.9139, 0.7217], ["O", 0.9221, 0.1936, 0.7654], ["O", 0.987, 0.9896, 0.9636], ["O", 0.6802, 0.3525, 0.9645], ["O", 0.8341, 0.156, 0.6493], ["Al", 0.5565, 0.3724, 0.8337], ["O", 0.1675, 0.9437, 0.7046], ["Mg", 0.513, 0.2113, 0.676], ["Al", 0.4301, 0.3389, 0.8851], ["O", 0.9726, 0.4004, 0.8116], ["Al", 0.1706, 0.0919, 0.7244], ["Al", 0.84, 0.2744, 0.7871], ["Al", 0.4941, 0.4762, 0.7215], ["Al", 0.1415, 0.9485, 0.8922], ["O", 0.8985, 0.8043, 0.6998], ["O", 0.519, 0.3595, 0.9186], ["O", 0.5177, 0.4809, 0.8577], ["Al", 0.6696, 0.0174, 0.6752], ["Mg", 0.3301, 0.824, 0.6714], ["O", 0.4997, 0.4786, 0.9632], ["Al", 0.9898, 0.1852, 0.6765], ["Al", 0.3184, 0.3039, 0.7793], ["O", 0.3544, 0.5202, 0.6983], ["O", 0.9965, 0.8137, 0.9144], ["O", 0.4749, 0.3593, 0.7997], ["Mg", 0.4872, 0.6388, 0.8374], ["O", 0.6489, 0.8259, 0.6503], ["O", 0.5014, 0.9963, 0.6501], ["O", 0.6725, 0.341, 0.6488], ["Al", 0.9583, 0.4586, 0.9234], ["Al", 0.4984, 0.6659, 0.672], ["O", 0.729, 0.4667, 0.8159], ["O", 0.4148, 0.6561, 0.8799], ["Al", 0.352, 0.3209, 0.9415], ["Al", 0.6903, 0.002, 0.835], ["Al", 0.7733, 0.6309, 0.6838], ["O", 0.5697, 0.8692, 0.8059], ["O", 0.1851, 0.851, 0.7618], ["Al", 0.8037, 0.4899, 0.736], ["O", 0.1519, 0.2537, 0.7991], ["O", 0.3526, 0.6753, 0.6498], ["Al", 0.128, 0.7812, 0.726], ["O", 0.4986, 0.0046, 0.9624], ["O", 0.129, 0.393, 0.8596], ["Al", 0.0485, 0.8419, 0.8376], ["O", 0.9492, 0.2969, 0.9114], ["O", 0.2946, 0.865, 0.917], ["O", 0.8038, 0.1314, 0.9623], ["O", 0.5288, 0.0036, 0.7525], ["Al", 0.8584, 0.6605, 0.8952], ["O", 0.8108, 0.6692, 0.9627], ["O", 0.3294, 0.677, 0.9627], ["O", 0.6938, 0.1462, 0.8082], ["Al", 0.3095, 0.3267, 0.6733], ["Al", 0.6043, 0.7553, 0.8948], ["Al", 0.9921, 0.0887, 0.7831], ["O", 0.1621, 0.8401, 0.6504], ["Al", 0.9988, 0.7575, 0.7794], ["Al", 0.038, 0.8793, 0.6704], ["O", 0.4707, 0.4959, 0.6499], ["Al", 0.1351, 0.3995, 0.8189], ["O", 0.0322, 0.6903, 0.813], ["O", 0.0088, 0.0053, 0.6501], ["Mg", 0.4161, 0.85, 0.8876], ["Al", 0.8216, 0.3459, 0.6746], ["Al", 0.9373, 0.3013, 0.8716], ["O", 0.1496, 0.5738, 0.9107], ["Al", 0.2543, 0.0051, 0.7824], ["O", 0.8321, 0.0281, 0.6959], ["O", 0.3817, 0.4497, 0.7549], ["O", 0.304, 0.5485, 0.8112], ["O", 0.7002, 0.8577, 0.7477], ["Al", 0.4014, 0.0404, 0.8459], ["O", 0.3453, 0.1657, 0.9649], ["O", 0.6181, 0.6267, 0.6978], ["O", 0.8574, 0.6922, 0.6492], ["Al", 0.2596, 0.5829, 0.7211], ["O", 0.0245, 0.5338, 0.9607], ["Al", 0.322, 0.0092, 0.9423]]}, "definitions": "The barrier for holes is the channel's valence edge less the insulator's, and that for electrons is the insulator's conduction edge less the channel's. By our own rule, the glass's valence edge passes over one filled level for every 20 anions, which in oxides usually puts it 0.2 to 0.7 eV under the highest, and with nitrogen can put it further. Its conduction edge passes over up to as many empty levels that are spread over fewer than ten atoms.", "run_times": ["r²SCAN and HSE06 on the channel's crystal (8 atoms): 8 s on 16 vCPUs (Intel Xeon).", "melt, quench and vibrations of the glass with PET-MAD, 6 runs (125 atoms): 3,907 to 4,171 s each on 4 vCPUs (AMD EPYC).", "r²SCAN relaxation of the glass in the DFT code, 6 runs (125 atoms): 93 to 195 s each on 16 vCPUs (AMD EPYC).", "levels of the glass in the DFT code, once with HSE06 and twice with dielectric-dependent PBE0, 6 runs (125 atoms): 194 to 330 s each on 16 vCPUs (AMD EPYC).", "melt and quench of the insulator on the channel with PET-MAD, 10 runs (300 atoms): 1,338 to 4,413 s each on 16 vCPUs (AMD EPYC).", "r²SCAN relaxation of the stack in the DFT code, 10 runs (396 atoms): 213 to 450 s each on 16 vCPUs (Intel Xeon)."]}